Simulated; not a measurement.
{"formula": "BiHg4Se2Cl5", "space_group": "P2_1/c", "property": "electric field gradients and quadrupole couplings", "method": {"name": "r²SCAN+rVV10", "program": "dft", "known_error": "These runs use's own PAW data, which differ from the ground state's."}, "notes": ["Spin–orbit coupling is left out, which can move the gradients at and beside Bi and Hg. In our tests it moved some heavy elements' by next to nothing, and Bi's in Bi₂Se₃ by over half.", "The remaining notes are on the crystal's structure and ground state.", "Without spin–orbit coupling, the gap in r²SCAN+rVV10 of a compound of Pb, Bi or Po can be far wider than the real one, as it is in PbTe and Bi₂Te₃.", "With spin–orbit coupling a gap in r²SCAN+rVV10 is usually too narrow, so it needn't be nearer the real one than the gap without."], "caution": "The crystal's structure or ground state is in some doubt; see the notes after the results.", "structure": {"cell": {"a": 9.501, "b": 10.286, "c": 16.526, "beta": 121.13}, "sites": [["Bi", "4e", 0.0163, -0.0001, 0.2621], ["Hg", "4e", 0.1414, 0.2493, 0.5471], ["Hg", "4e", 0.1753, 0.7508, 0.0517], ["Hg", "4e", 0.4742, 0.2378, 0.4866], ["Hg", "4e", 0.4908, 0.0083, 0.1475], ["Se", "4e", 0.458, 0.2514, 0.132], ["Se", "4e", 0.4924, 0.7364, 0.6525], ["Cl", "4e", 0.073, 0.2495, 0.3075], ["Cl", "4e", 0.1933, 0.5021, 0.1689], ["Cl", "4e", 0.2088, 0.006, 0.1893], ["Cl", "4e", 0.2431, 0.5485, 0.4133], ["Cl", "4e", 0.2678, 0.529, 0.9435]], "relaxed_in": "r²SCAN+rVV10", "starting_structure": "a calculated one from the Materials Project"}, "values": {"sites": {"Bi": {"Vzz_1e21_V_per_m2": 15.6, "asymmetry": 0.24, "Vzz_axis": "along b", "isotope": "209Bi", "quadrupole_coupling_size_MHz": 159, "highest_NQR_line_MHz": 26.3}, "Hg1": {"Vzz_1e21_V_per_m2": -62.2, "asymmetry": 0.07, "isotope": "201Hg", "quadrupole_coupling_size_MHz": 582, "highest_NQR_line_MHz": 291}, "Hg2": {"Vzz_1e21_V_per_m2": -60.5, "asymmetry": 0.08, "isotope": "201Hg", "quadrupole_coupling_size_MHz": 566, "highest_NQR_line_MHz": 283}, "Hg3": {"Vzz_1e21_V_per_m2": -60.2, "asymmetry": 0.05, "isotope": "201Hg", "quadrupole_coupling_size_MHz": 563, "highest_NQR_line_MHz": 282}, "Hg4": {"Vzz_1e21_V_per_m2": -56.2, "asymmetry": 0.2, "isotope": "201Hg", "quadrupole_coupling_size_MHz": 526, "highest_NQR_line_MHz": 265}, "Se1": {"Vzz_1e21_V_per_m2": -11.9, "asymmetry": 0.58}, "Se2": {"Vzz_1e21_V_per_m2": -11.7, "asymmetry": 0.48}, "Cl1": {"Vzz_1e21_V_per_m2": 12.7, "asymmetry": 0.42, "isotope": "35Cl", "quadrupole_coupling_size_MHz": 25.1, "highest_NQR_line_MHz": 12.9}, "Cl2": {"Vzz_1e21_V_per_m2": 6.32, "asymmetry": 0.36, "isotope": "35Cl", "quadrupole_coupling_size_MHz": 12.5, "highest_NQR_line_MHz": 6.38}, "Cl3": {"Vzz_1e21_V_per_m2": 11.6, "asymmetry": 0.16, "isotope": "35Cl", "quadrupole_coupling_size_MHz": 22.9, "highest_NQR_line_MHz": 11.5}, "Cl4": {"Vzz_1e21_V_per_m2": 9.2, "asymmetry": 0.24, "isotope": "35Cl", "quadrupole_coupling_size_MHz": 18.2, "highest_NQR_line_MHz": 9.17}, "Cl5": {"Vzz_1e21_V_per_m2": 7.82, "asymmetry": 0.34, "isotope": "35Cl", "quadrupole_coupling_size_MHz": 15.4, "highest_NQR_line_MHz": 7.87}}}, "ground_state": {"method": "r²SCAN+rVV10", "program": "dft", "energy_above_hull_meV_per_atom": 0, "magnetic_order": "none"}, "notes_on_the_results": {"notes": ["The gradients are for atoms at rest. Vzz is the tensor's principal value of largest size. A coupling is the size of eQVzz/h, for the isotope's tabulated quadrupole moment Q (Stone, IAEA, INDC(NDS)-0833, 2021, and for Bi arXiv:2503.19488). A site's number counts its element's sites in the structure's order.", "By Löwdin's projections in the DFT code, Bi's p orbital along the axis of Vzz holds 0.58 electrons, and the two across it 0.62 each on average. These counts move charge from anions to cations, so they compare only between sites with like neighbours, and to about 0.03 electron. In our tests an imbalance of under 0.2 electron followed the gradient poorly.", "We haven't compared a gradient at Hg1, Hg2, Hg3 and Hg4 with measurement, so the known error doesn't cover it.", "The remaining notes are on the crystal's structure and ground state.", "The ground state's band edges weren't searched for again with spin–orbit coupling, so its gap with that may be too wide."]}, "run_times": {"this_property": ["r²SCAN+rVV10 single point with electric field gradients (48 atoms, 36 k-points): 96 s on 16 vCPUs (Intel Xeon).", "r²SCAN+rVV10 single point (48 atoms, 36 k-points): 2.4 min on 16 vCPUs (Intel Xeon).", "Together these used 64 vCPU-minutes."]}}